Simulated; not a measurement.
{"material": "monolayer SnS₂ on TaC(100)", "family": "contacts to monolayer semiconductors", "design": {"channel": "SnS2", "contact": "TaC", "face": null}, "system": "monolayer SnS₂ on TaC(100)", "channel": "SnS₂", "contact": "TaC", "contact_structure": "rock salt", "contact_face": "(100)", "method": "One unstrained sheet on a slab of the contact, relaxed in r²SCAN+rVV10 by our DFT code, with 0.1 eV of Gaussian smearing, from a structure that the learned potential PET-MAD had chosen and relaxed. The Fermi level and the electrostatic potential are from r²SCAN+rVV10 single points in our DFT code. The work of separation is from r²SCAN+rVV10 single points on the whole and its two parts, in our DFT code. The free sheet's HSE06 band edges, from our DFT code, with corrections for spin–orbit coupling and the k-mesh from r²SCAN+rVV10 in VASP 6.6.1 (our patched build), are placed by the electrostatic potential at the sheet's innermost atoms. The values are the cells' weighted mean. The sheet can shift the work function even of this contact's underside, so that is taken from a single point on each bare slab, with the contact's atoms left in place, in r²SCAN+rVV10 in our DFT code. The change in the vacuum level is counted from that bare underside too, so it includes any change that the sheet makes by moving the contact's top atoms.", "check_against_measurements": {"summary": "Against published spectra of 18 monolayers on clean conductors (such as those of Bruix et al.), hole barriers were 0.20 eV off (root mean square, and 0.64 at worst), and the change from one channel to another 0.13 eV off, while three monolayer transistors' electron barriers (Xing et al. and Liu et al.) were 0.16 to 0.63 eV under the calculated ones. The change from one contact to another is much less sure: in those spectra it was 0.23 eV off, no better than predicting no change (0.20), and in devices, mostly of thicker flakes that were calculated as one sheet, it was 0.34 eV off against 0.42, a gain that rests on one laboratory's series, with only 5 of 14 large calculated changes measured at half their size or more. One more measured contact gave no result, as its relaxation didn't settle. A later comparison, with one spectrum each of MoSSe, WSSe, PtTe₂, phosphorene, arsenene and PbI₂ (such as that of Sakano et al.), was worse: their hole barriers were 0.38 eV off (0.73 for phosphorene), and a change of channel 0.41 eV, against 0.73 for predicting none. Beyond those, only the dichalcogenides of Mo and W, PtSe₂, InSe and GaSe were compared. The other properties, the metallic compounds and most of the other contacts weren't.", "properties": {"electron barrier": {"bar": "missed, with an error of 0.23 eV in a change of contact in spectra, against 0.20 for predicting no change, though it met the bar in devices and, over all the spectra, for a change of channel", "least_change_taken_as_resolved": "0.45 eV"}, "hole barrier": {"bar": "missed, with an error of 0.23 eV in a change of contact in spectra, against 0.20 for predicting no change, though it met the bar in devices and, over all the spectra, for a change of channel", "least_change_taken_as_resolved": "0.45 eV"}}, "failed": {"a barrier's change between two contacts, against spectra": "an error in a change of 0.23 eV, against a bar of 0.40 and 0.20 for predicting no change, though it beat that against devices"}}, "limits": "This is an ideal, clean and static contact to an undoped sheet, unlike a metal that is evaporated straight onto one. The free sheet's edges are moved rigidly, which leaves out the contact's screening of the gap and the mixing of their states. Barriers read from transistors can be far lower. Only pure Fe, Co and Ni have spin, and no charge density wave is looked for, though a contact's free top layer can relax into one. A thin slab's work function and the change in its vacuum level swing with its thickness, and the sheet can settle differently on each slab. Here the two slabs' changes are 0.03 eV apart (0.8% of the work function).", "caution": "Some of these results are doubtful; see the notes after them.", "definitions": "The electron barrier is the sheet's conduction edge less the Fermi level, and the hole barrier the Fermi level less its valence edge. The spacing is between the two facing planes of atoms. The work of separation parts the two without letting either relax.", "free_sheet": {"structure": "1T", "lattice_A": [3.655, 3.655], "ionisation_energy_eV": 7.399, "electron_affinity_eV": 4.935}, "values": {"electron_barrier_eV": 0.061, "hole_barrier_eV": 2.402, "work_function_of_slab_underside_eV": 3.622, "vacuum_level_change_on_adding_sheet_eV": 1.35, "rigid_work_of_separation_J_per_m2": 1.529, "spacing_between_outer_planes_A": 2.595}, "cells": [{"contact_thickness": "4 planes", "contact_strains": [0.0155, 0.0051], "area_A2": 80.99, "weight": 0.5, "values": {"electron_barrier_eV": 0.03, "hole_barrier_eV": 2.433, "work_function_of_slab_underside_eV": 3.581, "vacuum_level_change_on_adding_sheet_eV": 1.364, "rigid_work_of_separation_J_per_m2": 1.501, "spacing_between_outer_planes_A": 2.612}, "largest_force_eV_per_A": 0.033, "structure_from_learned_potential": {"cell_A": [[-0.0, 6.331, 0.0], [-12.793, -3.165, 0.0], [0.0, 0.0, 26.331]], "symbols": ["Sn", "S", "S", "Sn", "S", "S", "Sn", "S", "S", "Sn", "S", "S", "Sn", "S", "S", "Sn", "S", "S", "Sn", "S", "S", "Ta", "Ta", "Ta", "Ta", "Ta", "Ta", "Ta", "Ta", "C", "C", "C", "C", "C", "C", "C", "C", "Ta", "Ta", "Ta", "Ta", "Ta", "Ta", "Ta", "Ta", "C", "C", "C", "C", "C", "C", "C", "C", "Ta", "Ta", "Ta", "Ta", "Ta", "Ta", "Ta", "Ta", "C", "C", "C", "C", "C", "C", "C", "C", "Ta", "Ta", "Ta", "Ta", "Ta", "Ta", "Ta", "Ta", "C", "C", "C", "C", "C", "C", "C", "C"], "positions_A": [[-22.844, -1.087, 17.93], [-22.881, 1.064, 19.33], [-21.526, 0.101, 16.206], [-19.185, -1.065, 17.525], [-19.186, 1.069, 19.238], [-16.841, 0.102, 16.204], [-21.028, 2.107, 17.867], [-20.998, 4.222, 19.253], [-19.186, 2.792, 16.216], [-15.526, -1.09, 17.926], [-15.49, 1.062, 19.331], [-13.495, 0.004, 16.321], [-17.345, 2.106, 17.87], [-17.374, 4.222, 19.252], [-15.59, 3.189, 16.332], [-11.862, -1.08, 17.853], [-11.877, 1.054, 19.324], [-9.988, 0.028, 16.33], [-13.714, 2.086, 17.859], [-13.699, 4.221, 19.324], [-12.082, 3.166, 16.323], [0.089, 0.008, 13.696], [-3.134, 0.015, 13.695], [-6.396, -0.0, 13.705], [-9.655, 0.016, 13.696], [-0.084, 3.174, 13.698], [-3.273, 3.183, 13.71], [-6.394, 3.156, 13.602], [-9.517, 3.183, 13.707], [-11.188, -1.571, 13.778], [-1.604, 1.587, 13.775], [-4.816, 1.575, 13.769], [-7.975, 1.575, 13.77], [-11.186, 1.588, 13.775], [-1.602, 4.76, 13.778], [-4.804, 4.759, 13.74], [-7.987, -1.572, 13.74], [-11.194, 1.583, 11.472], [-1.599, 4.748, 11.472], [-4.798, 4.748, 11.472], [-7.996, -1.583, 11.472], [-11.194, -1.583, 11.472], [-1.599, 1.583, 11.472], [-4.798, 1.583, 11.472], [-7.996, 1.583, 11.472], [-9.595, 3.166, 11.566], [0.0, 0.0, 11.566], [-3.198, 0.0, 11.566], [-6.397, 0.0, 11.566], [-9.595, 0.0, 11.566], [0.0, 3.166, 11.566], [-3.198, 3.166, 11.566], [-6.397, 3.166, 11.566], [-9.595, 0.0, 9.365], [0.0, 3.166, 9.365], [-3.198, 3.166, 9.365], [-6.397, 3.166, 9.365], [-9.595, 3.166, 9.365], [0.0, 0.0, 9.365], [-3.198, 0.0, 9.365], [-6.397, 0.0, 9.365], [-7.996, 1.583, 9.25], [-11.194, 1.583, 9.25], [-1.599, 4.748, 9.25], [-4.798, 4.748, 9.25], [-7.996, -1.583, 9.25], [-11.194, -1.583, 9.25], [-1.599, 1.583, 9.25], [-4.798, 1.583, 9.25], [-7.996, -1.583, 7.208], [-11.194, -1.583, 7.208], [-1.599, 1.583, 7.208], [-4.798, 1.583, 7.208], [-7.996, 1.583, 7.208], [-11.194, 1.583, 7.208], [-1.599, 4.748, 7.208], [-4.798, 4.748, 7.208], [-6.397, 0.0, 7.0], [-9.595, 0.0, 7.0], [0.0, 3.166, 7.0], [-3.198, 3.166, 7.0], [-6.397, 3.166, 7.0], [-9.595, 3.166, 7.0], [0.0, 0.0, 7.0], [-3.198, 0.0, 7.0]]}, "structure_after_dft": {"cell_A": [[-0.0, 6.331, 0.0], [-12.793, -3.165, 0.0], [0.0, 0.0, 26.331]], "symbols": ["Sn", "S", "S", "Sn", "S", "S", "Sn", "S", "S", "Sn", "S", "S", "Sn", "S", "S", "Sn", "S", "S", "Sn", "S", "S", "Ta", "Ta", "Ta", "Ta", "Ta", "Ta", "Ta", "Ta", "C", "C", "C", "C", "C", "C", "C", "C", "Ta", "Ta", "Ta", "Ta", "Ta", "Ta", "Ta", "Ta", "C", "C", "C", "C", "C", "C", "C", "C", "Ta", "Ta", "Ta", "Ta", "Ta", "Ta", "Ta", "Ta", "C", "C", "C", "C", "C", "C", "C", "C", "Ta", "Ta", "Ta", "Ta", "Ta", "Ta", "Ta", "Ta", "C", "C", "C", "C", "C", "C", "C", "C"], "positions_A": [[-22.838, -1.108, 17.898], [-22.877, 1.017, 19.308], [-21.374, 0.055, 16.244], [-19.19, -1.104, 17.817], [-19.19, 1.151, 19.325], [-17.006, 0.052, 16.243], [-21.025, 2.06, 17.844], [-21.104, 4.121, 19.326], [-19.188, 2.906, 16.269], [-15.542, -1.111, 17.897], [-15.502, 1.013, 19.309], [-13.561, -0.022, 16.34], [-17.353, 2.057, 17.844], [-17.276, 4.119, 19.325], [-15.574, 3.16, 16.346], [-11.877, -1.101, 17.859], [-11.88, 1.023, 19.311], [-10.012, -0.003, 16.346], [-13.708, 2.063, 17.861], [-13.704, 4.19, 19.31], [-12.023, 3.145, 16.342], [0.056, -0.003, 13.665], [-3.167, 0.015, 13.672], [-6.397, -0.017, 13.682], [-9.627, 0.014, 13.672], [-0.055, 3.163, 13.666], [-3.247, 3.182, 13.663], [-6.395, 3.147, 13.601], [-9.544, 3.181, 13.662], [-11.192, -1.581, 13.731], [-1.602, 1.58, 13.731], [-4.803, 1.574, 13.723], [-7.988, 1.574, 13.724], [-11.191, 1.58, 13.732], [-1.601, 4.75, 13.731], [-4.802, 4.751, 13.708], [-7.992, -1.58, 13.708], [-11.194, 1.583, 11.466], [-1.599, 4.748, 11.466], [-4.798, 4.748, 11.466], [-7.996, -1.583, 11.466], [-11.194, -1.583, 11.466], [-1.599, 1.583, 11.466], [-4.798, 1.583, 11.466], [-7.996, 1.583, 11.466], [-9.595, 3.166, 11.559], [0.0, 0.0, 11.559], [-3.198, 0.0, 11.559], [-6.397, 0.0, 11.559], [-9.595, 0.0, 11.559], [0.0, 3.166, 11.559], [-3.198, 3.166, 11.559], [-6.397, 3.166, 11.559], [-9.595, 0.0, 9.373], [0.0, 3.166, 9.373], [-3.198, 3.166, 9.373], [-6.397, 3.166, 9.373], [-9.595, 3.166, 9.373], [0.0, 0.0, 9.373], [-3.198, 0.0, 9.373], [-6.397, 0.0, 9.373], [-7.996, 1.583, 9.247], [-11.194, 1.583, 9.247], [-1.599, 4.748, 9.247], [-4.798, 4.748, 9.247], [-7.996, -1.583, 9.247], [-11.194, -1.583, 9.247], [-1.599, 1.583, 9.247], [-4.798, 1.583, 9.247], [-7.996, -1.583, 7.21], [-11.194, -1.583, 7.21], [-1.599, 1.583, 7.21], [-4.798, 1.583, 7.21], [-7.996, 1.583, 7.21], [-11.194, 1.583, 7.21], [-1.599, 4.748, 7.21], [-4.798, 4.748, 7.21], [-6.397, 0.0, 7.027], [-9.595, 0.0, 7.027], [0.0, 3.166, 7.027], [-3.198, 3.166, 7.027], [-6.397, 3.166, 7.027], [-9.595, 3.166, 7.027], [0.0, 0.0, 7.027], [-3.198, 0.0, 7.027]]}}, {"contact_thickness": "5 planes", "contact_strains": [0.0155, 0.0051], "area_A2": 80.99, "weight": 0.5, "values": {"electron_barrier_eV": 0.092, "hole_barrier_eV": 2.371, "work_function_of_slab_underside_eV": 3.663, "vacuum_level_change_on_adding_sheet_eV": 1.337, "rigid_work_of_separation_J_per_m2": 1.557, "spacing_between_outer_planes_A": 2.579}, "largest_force_eV_per_A": 0.024, "structure_from_learned_potential": {"cell_A": [[-0.0, 6.331, 0.0], [-12.793, -3.165, 0.0], [0.0, 0.0, 28.556]], "symbols": ["Sn", "S", "S", "Sn", "S", "S", "Sn", "S", "S", "Sn", "S", "S", "Sn", "S", "S", "Sn", "S", "S", "Sn", "S", "S", "Ta", "Ta", "Ta", "Ta", "Ta", "Ta", "Ta", "Ta", "C", "C", "C", "C", "C", "C", "C", "C", "Ta", "Ta", "Ta", "Ta", "Ta", "Ta", "Ta", "Ta", "C", "C", "C", "C", "C", "C", "C", "C", "Ta", "Ta", "Ta", "Ta", "Ta", "Ta", "Ta", "Ta", "C", "C", "C", "C", "C", "C", "C", "C", "Ta", "Ta", "Ta", "Ta", "Ta", "Ta", "Ta", "Ta", "C", "C", "C", "C", "C", "C", "C", "C", "Ta", "Ta", "Ta", "Ta", "Ta", "Ta", "Ta", "Ta", "C", "C", "C", "C", "C", "C", "C", "C"], "positions_A": [[-13.251, 5.243, 20.154], [-13.287, 7.395, 21.556], [-11.941, 6.434, 18.428], [-9.591, 5.267, 19.734], [-9.594, 7.394, 21.457], [-7.241, 6.433, 18.426], [-11.434, 8.439, 20.093], [-11.4, 10.556, 21.472], [-9.593, 9.115, 18.438], [-5.932, 5.241, 20.151], [-5.899, 7.392, 21.556], [-3.9, 6.334, 18.545], [-7.752, 8.437, 20.094], [-7.785, 10.556, 21.47], [-5.997, 9.519, 18.555], [-2.269, 5.251, 20.079], [-2.283, 7.386, 21.55], [-0.394, 6.359, 18.554], [-4.122, 8.416, 20.084], [-4.106, 10.552, 21.55], [-2.492, 9.496, 18.547], [-0.062, 0.014, 15.926], [-3.285, 0.007, 15.928], [-6.474, 0.016, 15.939], [-9.593, -0.01, 15.826], [0.079, 3.182, 15.936], [-3.107, 3.172, 15.926], [-6.331, 3.179, 15.926], [-9.594, 3.165, 15.937], [-11.172, -1.592, 16.0], [-1.59, 1.587, 16.004], [-4.801, 1.592, 16.007], [-8.003, 1.592, 15.968], [-11.185, 1.592, 15.968], [-1.593, 4.758, 16.007], [-4.803, 4.752, 16.004], [-8.016, -1.592, 15.999], [-11.194, 1.583, 13.713], [-1.599, 4.748, 13.713], [-4.798, 4.748, 13.713], [-7.996, -1.583, 13.713], [-11.194, -1.583, 13.713], [-1.599, 1.583, 13.713], [-4.798, 1.583, 13.713], [-7.996, 1.583, 13.713], [-9.595, 3.166, 13.775], [0.0, 0.0, 13.775], [-3.198, 0.0, 13.775], [-6.397, 0.0, 13.775], [-9.595, 0.0, 13.775], [0.0, 3.166, 13.775], [-3.198, 3.166, 13.775], [-6.397, 3.166, 13.775], [-9.595, 0.0, 11.525], [0.0, 3.166, 11.525], [-3.198, 3.166, 11.525], [-6.397, 3.166, 11.525], [-9.595, 3.166, 11.525], [0.0, 0.0, 11.525], [-3.198, 0.0, 11.525], [-6.397, 0.0, 11.525], [-7.996, 1.583, 11.52], [-11.194, 1.583, 11.52], [-1.599, 4.748, 11.52], [-4.798, 4.748, 11.52], [-7.996, -1.583, 11.52], [-11.194, -1.583, 11.52], [-1.599, 1.583, 11.52], [-4.798, 1.583, 11.52], [-7.996, -1.583, 9.35], [-11.194, -1.583, 9.35], [-1.599, 1.583, 9.35], [-4.798, 1.583, 9.35], [-7.996, 1.583, 9.35], [-11.194, 1.583, 9.35], [-1.599, 4.748, 9.35], [-4.798, 4.748, 9.35], [-6.397, 0.0, 9.269], [-9.595, 0.0, 9.269], [0.0, 3.166, 9.269], [-3.198, 3.166, 9.269], [-6.397, 3.166, 9.269], [-9.595, 3.166, 9.269], [0.0, 0.0, 9.269], [-3.198, 0.0, 9.269], [-6.397, 3.166, 7.213], [-9.595, 3.166, 7.213], [0.0, 0.0, 7.213], [-3.198, 0.0, 7.213], [-6.397, 0.0, 7.213], [-9.595, 0.0, 7.213], [0.0, 3.166, 7.213], [-3.198, 3.166, 7.213], [-4.798, 4.748, 7.0], [-7.996, -1.583, 7.0], [-11.194, -1.583, 7.0], [-1.599, 1.583, 7.0], [-4.798, 1.583, 7.0], [-7.996, 1.583, 7.0], [-11.194, 1.583, 7.0], [-1.599, 4.748, 7.0]]}, "structure_after_dft": {"cell_A": [[-0.0, 6.331, 0.0], [-12.793, -3.165, 0.0], [0.0, 0.0, 28.556]], "symbols": ["Sn", "S", "S", "Sn", "S", "S", "Sn", "S", "S", "Sn", "S", "S", "Sn", "S", "S", "Sn", "S", "S", "Sn", "S", "S", "Ta", "Ta", "Ta", "Ta", "Ta", "Ta", "Ta", "Ta", "C", "C", "C", "C", "C", "C", "C", "C", "Ta", "Ta", "Ta", "Ta", "Ta", "Ta", "Ta", "Ta", "C", "C", "C", "C", "C", "C", "C", "C", "Ta", "Ta", "Ta", "Ta", "Ta", "Ta", "Ta", "Ta", "C", "C", "C", "C", "C", "C", "C", "C", "Ta", "Ta", "Ta", "Ta", "Ta", "Ta", "Ta", "Ta", "C", "C", "C", "C", "C", "C", "C", "C", "Ta", "Ta", "Ta", "Ta", "Ta", "Ta", "Ta", "Ta", "C", "C", "C", "C", "C", "C", "C", "C"], "positions_A": [[-13.24, 5.217, 20.126], [-13.294, 7.352, 21.53], [-11.803, 6.388, 18.463], [-9.593, 5.218, 20.014], [-9.593, 7.47, 21.537], [-7.383, 6.389, 18.463], [-11.432, 8.39, 20.07], [-11.496, 10.457, 21.549], [-9.594, 9.218, 18.498], [-5.946, 5.218, 20.125], [-5.892, 7.352, 21.53], [-3.95, 6.308, 18.552], [-7.754, 8.39, 20.07], [-7.689, 10.458, 21.549], [-5.986, 9.492, 18.566], [-2.281, 5.228, 20.07], [-2.284, 7.354, 21.527], [-0.407, 6.326, 18.566], [-4.112, 8.394, 20.072], [-4.109, 10.522, 21.527], [-2.444, 9.472, 18.552], [-0.033, 0.02, 15.929], [-3.258, -0.001, 15.922], [-6.446, 0.021, 15.918], [-9.595, -0.022, 15.844], [0.05, 3.184, 15.917], [-3.139, 3.164, 15.922], [-6.363, 3.186, 15.929], [-9.595, 3.145, 15.936], [-11.184, -1.594, 15.978], [-1.597, 1.579, 15.98], [-4.804, 1.583, 15.981], [-8.005, 1.586, 15.957], [-11.186, 1.586, 15.957], [-1.592, 4.749, 15.98], [-4.799, 4.744, 15.98], [-8.005, -1.595, 15.976], [-11.194, 1.583, 13.756], [-1.599, 4.748, 13.756], [-4.798, 4.748, 13.756], [-7.996, -1.583, 13.756], [-11.194, -1.583, 13.756], [-1.599, 1.583, 13.756], [-4.798, 1.583, 13.756], [-7.996, 1.583, 13.756], [-9.595, 3.166, 13.754], [0.0, 0.0, 13.754], [-3.198, 0.0, 13.754], [-6.397, 0.0, 13.754], [-9.595, 0.0, 13.754], [0.0, 3.166, 13.754], [-3.198, 3.166, 13.754], [-6.397, 3.166, 13.754], [-9.595, 0.0, 11.52], [0.0, 3.166, 11.52], [-3.198, 3.166, 11.52], [-6.397, 3.166, 11.52], [-9.595, 3.166, 11.52], [0.0, 0.0, 11.52], [-3.198, 0.0, 11.52], [-6.397, 0.0, 11.52], [-7.996, 1.583, 11.535], [-11.194, 1.583, 11.535], [-1.599, 4.748, 11.535], [-4.798, 4.748, 11.535], [-7.996, -1.583, 11.535], [-11.194, -1.583, 11.535], [-1.599, 1.583, 11.535], [-4.798, 1.583, 11.535], [-7.996, -1.583, 9.331], [-11.194, -1.583, 9.331], [-1.599, 1.583, 9.331], [-4.798, 1.583, 9.331], [-7.996, 1.583, 9.331], [-11.194, 1.583, 9.331], [-1.599, 4.748, 9.331], [-4.798, 4.748, 9.331], [-6.397, 0.0, 9.298], [-9.595, 0.0, 9.298], [0.0, 3.166, 9.298], [-3.198, 3.166, 9.298], [-6.397, 3.166, 9.298], [-9.595, 3.166, 9.298], [0.0, 0.0, 9.298], [-3.198, 0.0, 9.298], [-6.397, 3.166, 7.219], [-9.595, 3.166, 7.219], [0.0, 0.0, 7.219], [-3.198, 0.0, 7.219], [-6.397, 0.0, 7.219], [-9.595, 0.0, 7.219], [0.0, 3.166, 7.219], [-3.198, 3.166, 7.219], [-4.798, 4.748, 7.032], [-7.996, -1.583, 7.032], [-11.194, -1.583, 7.032], [-1.599, 1.583, 7.032], [-4.798, 1.583, 7.032], [-7.996, 1.583, 7.032], [-11.194, 1.583, 7.032], [-1.599, 4.748, 7.032]]}}], "notes_on_the_results": {"notes": ["in the slab's own method the sheet's conduction edge lies at −0.17 eV from the Fermi level, so with 0.1 eV of smearing electrons enter that band and hold the Fermi level there; the electron barrier uses HSE06's edge with its spin–orbit shift, which lies at +0.23 eV from that one", "a bond in the sheet has changed by over 10%, so the barriers only say where the free sheet's edges would lie"]}, "run_times": ["starting structure from the learned potential PET-MAD, 2 runs (85 to 101 atoms): 90 to 100 s each on 16 vCPUs (AMD EPYC).", "r²SCAN+rVV10 relaxation in our DFT code (85 atoms): 414 s on 16 vCPUs (AMD EPYC).", "r²SCAN+rVV10 single point in our DFT code, 2 runs (85 to 101 atoms): 131 to 185 s each on 60 vCPUs (Intel Xeon).", "r²SCAN+rVV10 single points on the whole and its two parts in our DFT code (85 atoms): 148 s on 16 vCPUs (AMD EPYC).", "r²SCAN+rVV10 relaxation in our DFT code (101 atoms): 571 s on 60 vCPUs (Intel Xeon).", "r²SCAN+rVV10 single points on the whole and its two parts in our DFT code (101 atoms): 145 s on 60 vCPUs (Intel Xeon).", "single point in r²SCAN+rVV10, in our DFT code, 2 runs (64 to 80 atoms): 97 to 103 s each on 16 vCPUs (AMD EPYC)."]}